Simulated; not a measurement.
{"formula": "Rb2TiSeS2", "space_group": "P-1", "property": "effective masses", "method": {"name": "r²SCAN+rVV10 without spin–orbit coupling or phonons, as the bare bands' conductivity masses, averaged over each edge's carriers at 300 K", "program": "The DFT code and BoltzTraP2 26.3.1"}, "notes": ["A carrier's mass is the harmonic mean over directions.", "The distance to the next band is the least at one k-point, among the states within 0.1 eV of the edge.", "A density-of-states mass gives the effective density of states at 300 K, and can lie under the conductivity mass where a band isn't parabolic.", "Values are capped at 50 mₑ. A heavier mass is only rough, and the interpolation's noise can make it far too light.", "Coordinates of k are in the reciprocal axes of the conventional cell.", "The remaining notes are on the crystal's structure and ground state.", "The gap in r²SCAN+rVV10 is typically 20 to 30% too narrow, by our tests."], "caution": "Some of these results are doubtful; see the notes after them.", "values": {"electron_mass_mₑ": 18, "electron_masses_by_direction_mₑ": {"at 4° from a": 7.2, "at 12° from [01−1]": 45, "at 4° from [1−1−1]": "over 50"}, "electron_density_of_states_mass_mₑ": 11, "effective_density_of_conduction_states_at_300_K_per_cm3": 9.8e+20, "conduction_bottom_at": "Γ", "distance_to_the_next_conduction_band_eV": 0.78, "hole_mass_mₑ": 5.1, "hole_masses_by_direction_mₑ": {"at 17° from [11−1]": 2.7, "at 18° from [1−1−1]": 6.3, "at 11° from [101]": 19}, "hole_density_of_states_mass_mₑ": 8.5, "effective_density_of_valence_states_at_300_K_per_cm3": 6.2e+20, "valence_top_at": "near k = (0.29, 0.49, −0.28)", "distance_to_the_next_valence_band_eV": 0.04}, "structure": {"cell": {"a": 6.978, "b": 7.488, "c": 8.605, "alpha": 73.34, "beta": 70.49, "gamma": 67.36}, "sites": [["Rb", "2i", 0.0885, 0.1829, 0.1467], ["Rb", "2i", 0.3615, 0.5433, 0.301], ["Ti", "2i", 0.371, 0.0527, 0.6796], ["Se", "2i", 0.1545, 0.3704, 0.7265], ["S", "2i", 0.2918, 0.9404, 0.489], ["S", "2i", 0.3841, 0.8326, 0.9111]], "relaxed_in": "r²SCAN+rVV10", "starting_structure": "a calculated one from the Open Quantum Materials Database"}, "ground_state": {"method": "r²SCAN+rVV10", "program": "dft", "energy_above_hull_meV_per_atom": 41, "magnetic_order": "none"}, "notes_on_the_results": {"notes": ["Electrons, whose edge lies at Γ: 7.22 mₑ at 4° from a, 44.7 at 12° from [01−1] and 97 at 4° from [1−1−1], with a harmonic mean of 17.5. Their density-of-states mass, with all bands and valleys, is 11.5 mₑ. At the edge's own wavevector, the next band lies 0.80 eV higher. Among the states within 0.1 eV of the edge, that vertical distance falls to about 0.78 eV.", "The remaining notes are on the crystal's structure and ground state.", "The crystal lies 41 meV per atom above another structure of this formula, one built by analogy with a form of Rb₂TiTeS₂, in space group Cmcm."], "on_the_method": {"known_error": "We have no test on bands as narrow as its electrons' and holes', whose masses depend strongly on the functional, and whose real carriers often hop as small polarons."}}, "run_times": {"this_property": ["r²SCAN+rVV10 single point with band energies, 5 runs (12 atoms, 36 k-points): from 8 s (bands at 34 k-points) to 30 s (bands at 320 k-points) on 16 vCPUs (Intel Xeon), summing to 93 s.", "r²SCAN+rVV10 single point with band energies (12 atoms, 36 k-points, bands at 1 k-point): 15 s on 4 vCPUs (Intel Xeon).", "BoltzTraP2, band interpolation and Boltzmann transport (12 atoms, 5 bands, 377 irreducible k-points): 5 s on 4 vCPUs (AMD EPYC).", "Together these used 26 vCPU-minutes."]}}